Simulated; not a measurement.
{"formula": "C10H8Cl4O6Pb", "space_group": "C2/c", "property": "electric field gradients and quadrupole couplings", "method": {"name": "r²SCAN+rVV10", "program": "dft", "known_error": "In our tests on 74 crystals, 83 quadrupole couplings of various elements lay typically 10% from the measured ones, and within 25% four times in five, though small ones can be far off."}, "notes": ["The gradients are for atoms at rest. Vzz is the tensor's principal value of largest size. A coupling is the size of eQVzz/h, for the isotope's tabulated quadrupole moment Q (Stone, IAEA, INDC(NDS)-0833, 2021). A site's number counts its element's sites in the structure's order.", "Spin–orbit coupling is left out, which can move the gradients at and beside Pb. In our tests it moved some heavy elements' by next to nothing, and Bi's in Bi₂Se₃ by over half.", "We haven't compared a gradient at Pb with measurement, so the known error doesn't cover it.", "Our tests had no ²H. Where water or a CH₃, NH₃ or NH₄ group turns, a measured coupling is an average, and can be far smaller.", "The remaining notes are on the crystal's structure and ground state.", "The gap in r²SCAN+rVV10 is typically 20 to 30% too narrow, by our tests."], "caution": "Some of these results are doubtful; see the notes after them.", "values": {"sites": {"Pb": {"Vzz_1e21_V_per_m2": 8.27, "asymmetry": 0.19}, "H1": {"Vzz_1e21_V_per_m2": 3.4, "asymmetry": 0.17, "isotope": "2H", "quadrupole_coupling_size_MHz": 0.235, "highest_NQR_line_MHz": 0.186}, "H2": {"Vzz_1e21_V_per_m2": 2.74, "asymmetry": 0.09, "isotope": "2H", "quadrupole_coupling_size_MHz": 0.19, "highest_NQR_line_MHz": 0.147}, "H3": {"Vzz_1e21_V_per_m2": 2.72, "asymmetry": 0.08, "isotope": "2H", "quadrupole_coupling_size_MHz": 0.188, "highest_NQR_line_MHz": 0.145}, "H4": {"Vzz_1e21_V_per_m2": 2.72, "asymmetry": 0.08, "isotope": "2H", "quadrupole_coupling_size_MHz": 0.188, "highest_NQR_line_MHz": 0.145}, "C1": {"Vzz_1e21_V_per_m2": 3.46, "asymmetry": 0.1}, "C2": {"Vzz_1e21_V_per_m2": 2.45, "asymmetry": 0.99}, "C3": {"Vzz_1e21_V_per_m2": 1.62, "asymmetry": 0.04}, "C4": {"Vzz_1e21_V_per_m2": 2.67, "asymmetry": 0.9}, "C5": {"Vzz_1e21_V_per_m2": 4.07, "asymmetry": 0.03}, "O1": {"Vzz_1e21_V_per_m2": -10.9, "asymmetry": 0.74, "isotope": "17O", "quadrupole_coupling_size_MHz": 6.75, "highest_NQR_line_MHz": 1.86}, "O2": {"Vzz_1e21_V_per_m2": -10.7, "asymmetry": 0.65, "isotope": "17O", "quadrupole_coupling_size_MHz": 6.64, "highest_NQR_line_MHz": 1.86}, "O3": {"Vzz_1e21_V_per_m2": -15.8, "asymmetry": 1.0, "isotope": "17O", "quadrupole_coupling_size_MHz": 9.75, "highest_NQR_line_MHz": 2.58}, "Cl1": {"Vzz_1e21_V_per_m2": 37.0, "asymmetry": 0.18, "Vzz_axis": "along a (towards a neighbouring C)", "isotope": "35Cl", "quadrupole_coupling_size_MHz": 73.0, "highest_NQR_line_MHz": 36.7}, "Cl2": {"Vzz_1e21_V_per_m2": 37.0, "asymmetry": 0.17, "Vzz_axis": "towards a neighbouring C", "isotope": "35Cl", "quadrupole_coupling_size_MHz": 73.0, "highest_NQR_line_MHz": 36.7}}}, "structure": {"cell": {"a": 12.976, "b": 15.784, "c": 7.795, "beta": 96.84}, "sites": [["Pb", "4e", 0, 0.048, 0.25], ["H", "8f", 0.1599, 0.123, 0.5217], ["H", "8f", 0.1851, 0.4113, 0.5262], ["H", "8f", 0.1924, 0.318, 0.6547], ["H", "8f", 0.2306, 0.4174, 0.7499], ["C", "8f", 0.1323, 0.1012, 0.8732], ["C", "8f", 0.1434, 0.247, 1.0047], ["C", "8f", 0.1932, 0.1788, 0.9368], ["C", "8f", 0.1999, 0.3179, 0.0673], ["C", "8f", 0.2298, 0.3786, 0.6337], ["O", "8f", 0.1007, 0.0534, 0.9851], ["O", "8f", 0.1166, 0.0873, 0.7144], ["O", "8f", 0.1659, 0.1355, 0.4002], ["Cl", "8f", 0.0116, 0.243, 1.0107], ["Cl", "8f", 0.1372, 0.4038, 0.1435]], "relaxed_in": "r²SCAN+rVV10", "starting_structure": "a measured one from the Crystallography Open Database"}, "ground_state": {"method": "r²SCAN+rVV10", "program": "dft", "energy_above_hull_meV_per_atom": 291, "magnetic_order": "none"}, "notes_on_the_results": {"notes": ["By Löwdin's projections, Cl1's p orbital along the axis of Vzz holds 1.24 electrons, and the two across it 1.92 each on average; Cl2's p orbital along the axis of Vzz holds 1.25 electrons, and the two across it 1.93 each on average. These counts move charge from anions to cations, so they compare only between sites with like neighbours, and to about 0.03 electron. In our tests such counts followed large changes of a gradient, but not always those of about 10%.", "Where the asymmetry is near 1, Vzz's sign and axis say little.", "The remaining notes are on the crystal's structure and ground state.", "Its volume ends 5% smaller than in the measured structure from which it began."]}, "run_times": {"this_property": ["r²SCAN+rVV10 single point with electric field gradients (58 atoms, 54 k-points): 19 s on 16 vCPUs (AMD EPYC).", "r²SCAN+rVV10 single point (58 atoms, 54 k-points): 45 s on 16 vCPUs (AMD EPYC).", "Together these used 17 vCPU-minutes."]}}